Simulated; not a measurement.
{"formula": "CaGa2Te4", "space_group": "Cccm", "property": "band gap", "method": {"name": "HSE06, without phonons or spin–orbit coupling, but for the values that name the coupling", "program": "dft"}, "notes": ["The change that spin–orbit coupling makes to the gap is from HSE06 made self-consistent with it.", "In our tests on 16 gaps under 4 eV, HSE06 with the coupling was 0.2 eV narrower than measured on average, and it can be 1 eV narrower in an ionic crystal.", "Coordinates of k are in the reciprocal axes of the conventional cell."], "values": {"band_gap_eV": 0.94, "gap_type": "indirect", "valence_top_at": "zone-boundary point k = (0, 0, 0.5)", "conduction_bottom_at": "zone-boundary point k = (0, 1, 0)", "least_direct_gap_eV": 1.18, "least_direct_gap_at": "zone-boundary point k = (0, 1, 0)", "band_gap_with_spin_orbit_eV": 0.79, "least_direct_gap_with_spin_orbit_eV": 1.12}, "structure": {"cell": {"a": 6.717, "b": 11.368, "c": 11.401}, "sites": [["Ca", "4a", 0, 0, 0.25], ["Ga", "8l", 0.0018, 0.2611, 0], ["Te", "8k", 0.25, 0.25, 0.1786], ["Te", "8l", 0.2323, 0.9277, 0]], "relaxed_in": "r²SCAN+rVV10", "starting_structure": "a calculated one, made by putting other elements into a structure from the Materials Project or the Crystallography Open Database and relaxing it with the learned potential PET-OMat"}, "ground_state": {"method": "r²SCAN+rVV10", "program": "dft", "energy_above_hull_meV_per_atom": 22, "band_gap_eV": 0.53, "band_gap_with_spin_orbit_eV": 0.44, "magnetic_order": "none"}, "notes_on_the_results": {"on_the_method": {"known_error": "In our tests on 27 semiconductors to which it gave under 1 eV, HSE06 missed the measured gap by 0.2 eV on average."}}, "run_times": {"this_property": ["HSE06 single point with band energies, 2 runs (14 atoms, bands at 1 k-point): 21 s (12 k-points) and 36 s (32 k-points) on 16 vCPUs (AMD EPYC).", "HSE06+SOC single point with band energies (14 atoms, 12 k-points, bands at 1 k-point): 1.7 min on 32 vCPUs (AMD EPYC).", "Together these used 69 vCPU-minutes."]}}